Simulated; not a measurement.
{"formula": "Tl2Cu(CO3)2", "space_group": "P2_1/c", "property": "altermagnetism and spin splitting", "method": {"name": "r²SCAN+U (U = 3 eV on Cu)", "program": "dft", "known_error": "Its classing of a given order agreed with a second analysis for all 137 antiferromagnets in our tests, so it is as sure as the calculated order and structure."}, "notes": ["The values leave out spin–orbit coupling.", "The remaining notes are on the crystal's structure and ground state.", "In our tests on ten oxides and oxychlorides of divalent Cu, the gap in r²SCAN with a U missed measured ones by 0.4 eV on average, and was from 1.0 too narrow to 0.4 too wide.", "r²SCAN+U can choose the wrong magnetic order, or give one to a crystal that really has none.", "Where Cu is beyond divalent, the gap and the moments can be false: r²SCAN with a U gave both to LaCuO₃, whose films are paramagnetic metals (Wang et al., arXiv:2504.07369, 2025)."], "structure": {"cell": {"a": 7.557, "b": 9.831, "c": 9.152, "beta": 111.19}, "sites": [["Tl", "4e", 0.1177, 0.2051, 0.0157], ["Tl", "4e", 0.2649, 0.6092, 0.353], ["Cu", "4e", 0.4607, 0.1084, 0.4213], ["C", "4e", 0.1387, 0.5488, 0.9075], ["C", "4e", 0.4784, 0.1177, 0.7491], ["O", "4e", 0.033, 0.0864, 0.65], ["O", "4e", 0.1891, 0.0664, 0.3635], ["O", "4e", 0.2622, 0.6262, 0.0086], ["O", "4e", 0.4382, 0.1727, 0.8584], ["O", "4e", 0.4592, 0.1861, 0.6231], ["O", "4e", 0.4627, 0.0072, 0.2357]], "relaxed_in": "r²SCAN+U (U = 3 eV on Cu)", "starting_structure": "a measured one from the Crystallography Open Database"}, "values": {"is_altermagnet": false, "largest_spin_moment_within_a_sphere_μB": 0.69, "best_other_order_less_best_altermagnet_meV_per_magnetic_atom": -4.4}, "ground_state": {"method": "r²SCAN+U", "program": "dft", "energy_above_hull_meV_per_atom": 0, "magnetic_order": "antiferromagnetic"}, "notes_on_the_results": {"notes": ["In the calculated order, spins are opposed in all of the Cu–Cu pairs at 2.52 Å. The real crystal's pattern can be another.", "It isn't an altermagnet, since an inversion takes one spin's atoms to the other's, which makes the two spins' bands the same at every k-point. Of the orders that were searched, the best altermagnet lies 4.4 meV per Cu higher. That compares the best order of each sort on the structure and k-points of the search's rougher runs, and so leaves out what each gains by relaxing."]}}